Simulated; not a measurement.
{"formula": "LiIn2PuI6", "space_group": "R3", "property": "magnetic ordering temperature, exchange couplings and magnons", "method": {"name": "r²SCAN+U (U = 1 eV on Pu) fit to collinear orders' energies, with a classical Monte Carlo", "program": "The DFT code and UppASD 6.0.2", "known_error": "Our tests had too few crystals with such spins to give its error."}, "notes": ["These values belong to the calculated collinear order, which may well not be the real one, and another order would have others.", "The couplings are from the energies of collinear orders, with the relaxed crystal held. 10 runs were made, in cells of up to 40 atoms. The k-meshes have 6 to 16 points. The order's distortion, which is averaged out of the structure, is left out of these runs too. It lowers the calculated order, so the model can understate that order's stability and its ordering temperature.", "The Curie–Weiss temperature is much rougher than an ordering temperature, and can have the wrong sign where couplings compete.", "With the same couplings, quantum spins S would have mean-field and Curie–Weiss temperatures (S + 1)/S times as large as these classical ones.", "With a U the couplings and magnons may still be too strong. Classical spins order too low, which can hide that in the temperature.", "The remaining notes are on the crystal's structure and ground state.", "r²SCAN+U can choose the wrong magnetic order, or give one to a crystal that really has none."], "caution": "Some of these results are doubtful; see the notes after them.", "structure": {"cell": {"a": 8.355, "c": 20.859}, "sites": [["Li", "3a", 0, 0, 0], ["In", "3a", 0, 0, 0.2088], ["In", "3a", 0, 0, 0.7139], ["Pu", "3a", 0, 0, 0.5062], ["I", "9b", 0.0064, 0.408, 0.2627], ["I", "9b", 0.0106, 0.5962, 0.7593]], "relaxed_in": "r²SCAN+U (U = 1 eV on Pu)", "starting_structure": "a calculated one from the Alexandria database"}, "values": {"curie_temperature_K": null}, "ground_state": {"method": "r²SCAN+U", "program": "dft", "energy_above_hull_meV_per_atom": 35, "magnetic_order": "ferromagnetic", "kind_of_order_is_decided_in_this_method": false}, "notes_on_the_results": {"notes": ["The fit is too poor for any of the figures below to be given as a value. Such a misfit comes from couplings of more than two spins, from orbitals that are filled differently in different orders, or from longer couplings than could be fitted.", "They are fitted to E = −Σ J e·e over pairs of unit vectors, so a positive J favours parallel spins. There are 2 couplings, out to 8.5 Å, which take in those of longer bonds. Of the couplings, 1 is too small to tell from none, and taken as none. The fit misses the energies by 0.03 meV per spin, where those energies span 0.15 meV per spin. The spins are Pu 5.0 μB, by the orders' net moments. Spin–orbit coupling is left out, and the functional describes the f moments of Pu badly, so what follows may be far from the truth.", "The chief couplings in meV, each with the first atom's number of such neighbours: Pu–Pu −0.02 (6 at 8.46 Å).", "All of one atom's couplings add up to: Pu −0.12 meV.", "Cooled in UppASD, the model ends in another collinear order, 0.13 meV per spin below this order. In that state the Pu–Pu pairs at 8.46 Å that are parallel in this order have a mean cosine of −1.00.", "In a classical Monte Carlo (UppASD) the cooled state orders at 0.35 K, against 0.49 K in mean field. That state isn't the collinear order that was calculated. The order's stiffness depends on distant couplings, which stand in for all longer ones, so the Monte Carlo's figure is rough. The Curie–Weiss temperature is −0.49 K for these classical spins.", "The remaining notes are on the crystal's structure and ground state.", "The competing phase LiI in space group P6_3mc has its ions in tetrahedra, and isn't the usual form, which is rock salt.", "The ground state's moments on plutonium are the spins alone, without the orbital moments that spin–orbit coupling brings. The real moments on plutonium, and their order, may be quite different, or they may vanish.", "The magnetic order is undecided, since the lowest states are too close to rank with confidence. The spins lie 8.3 Å or more apart and hardly couple, so they would be paramagnetic at all but the lowest temperatures.", "The gap depends on the order: in r²SCAN+U and on the same k-points, another state, with opposed spins and no net moment, has a gap that is 0.08 eV wider.", "An order of the f orbitals strains the crystal by up to 0.3% and shifts atoms by up to 0.01 Å, which is averaged out in the structure that is given."]}, "run_times": {"this_property": ["r²SCAN+U single point, 8 runs (spin-polarised): from 54 s (20 atoms, 12 k-points) to 5.5 min (40 atoms, 6 k-points) on 16 vCPUs (Intel Xeon), summing to 21 min.", "r²SCAN+U single point, 2 runs (20 atoms, 16 k-points, spin-polarised): 4.1 to 8.9 min each on 4 vCPUs (Intel Xeon).", "UppASD, classical Heisenberg Monte Carlo temperature scan with the model's ground state (1 spin and 3 couplings per cell, supercells of some thousands of spins): 24 s on 16 vCPUs (AMD EPYC).", "Together these used 6.6 vCPU-hours."]}}